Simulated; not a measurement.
{"material": "amorphous SiO₂/largely crystalline HfO₂ with an oxide layer of 75% Pb and 25% Sc", "family": "dipole layers between amorphous silica and largely crystalline hafnia", "design": {"dopant": "Sc", "codopant": "Pb", "share": 75}, "added_cations_1e14_per_cm2": {"Pb": 5.44, "Sc": 1.81}, "method": "Learned potentials made this structure. NEP89 quenched the two films, and PET-MAD relaxed them, and then, with every mass set to 25 u, melted the middle of the stack at 5000 K, held it at 3200 K for 4.5 ps, cooled it to 1400 K in 9 ps and then to 100 K, and relaxed it. r²SCAN at 500 eV (PAW, Γ point, dipole correction) then relaxed it for up to 12 steps, towards 0.12 eV/Å. Atoms tagged 0 stayed where the potentials put them, and those tagged 2 moved as one body. The undoped stacks' and crystalline oxides' values were calculated beforehand in the DFT code, with the same PAW files. A threshold shift is the vacuum step of a blank, which is the same stack with a layer of HfO₂, less this stack's.", "check_against_measurements": "This method missed its check: for six elements, differences between mean shifts were 0.32 V off, where 0.25 was allowed and predicting no change gives 0.44. That supports a large change's direction, and not its size. The other quantities are unchecked. No measured shift was compared for Pb. Measured with Sc alone, in other stacks: −0.05 V for a whole film of its oxide, with fixed charge taken out (Adachi et al., ECS Transactions 11(4), 157, 2007).", "limits": "There is no silicon channel, gate metal or fixed charge, and the layer was put at the interface by hand. The potentials have no explicit long-range electrostatics. PET-MAD's energies favour large dipoles more than r²SCAN's do, so it probably exaggerates differences between layers. The slab's free faces can set its gap. The melt's height is fixed by an assumed volume for each oxide, which the added thickness mostly repeats.", "note": "This is one small glass. Its step scatters from glass to glass by 0.6 to 1.2 V, depending on the layer, so only the mean of many is a prediction. A state's shares are as the DFT code divides it among the atoms, and another division would give other shares.", "zero_of_the_shifts": "The blank only adds HfO₂ to HfO₂, which should shift nothing, yet its vacuum step lies 0.26 ± 0.05 V from that of the stack with no layer, for an unknown cause. So the zero of these shifts is unsure by about that much, and those from the blank were mostly more negative than the measured ones.", "threshold_shift_of_all_cells_V": {"mean": -0.781, "standard_error": 0.069, "cells": 127, "mean_from_the_stack_with_no_layer": -0.507}, "r2SCAN": {"vacuum_step_hafnia_less_silica_eV": 0.002, "slab_gap_eV": 3.014, "highest_filled_state_shares": {"O": 0.95, "Si": 0.0, "Hf": 0.04, "Pb": 0.0, "Sc": 0.0}, "lowest_empty_state_shares": {"O": 0.38, "Si": 0.0, "Hf": 0.06, "Pb": 0.55, "Sc": 0.01}, "threshold_shift_V": -1.353, "largest_force_left_eV_per_angstrom": 0.09, "dopants": {"Pb": {"effective_coordination_number": 3.74, "oxygen_bond_angstrom": 2.401, "share_of_its_oxygens_on_Si": 0.1, "share_of_its_oxygens_on_Hf": 0.9}, "Sc": {"effective_coordination_number": 4.71, "oxygen_bond_angstrom": 2.044, "share_of_its_oxygens_on_Si": 0.5, "share_of_its_oxygens_on_Hf": 0.7}}, "Si_O_Si_bridges": 45, "oxygens_on_one_Si": 6, "O_O_bonds": 0}, "structure_from_the_learned_potentials": {"cell_angstrom": [10.5, 10.5, 29.0], "elements": "O O O O Si O O Si O Si O Si O O O O O Si Si O O Si Si Si O Si O O O Si O O O Si Si O O O Si O Si O O Si O Si O O Si O O O O O Si O O O O O O Si O Si Si O O O Si O O Si O O Hf O O O O O Hf O Hf Hf O O O Hf Hf O Hf Hf O O Hf Hf O O O O O O O O O Hf O O Hf Hf O O O O O O O Hf O O O Hf Hf Hf O Hf Hf O O O Hf O O O Hf O O O Hf O Hf O Hf O O Pb Pb O O Pb Pb O O Sc O Sc Pb Pb O O O", "tags": "11101010110011101010101001111111010100000111000000000001100111001111000111221212221211212222211111112212122121221211212111211122221221122111212211111111111111111", "positions_angstrom": [[2.832, 5.887, 11.455], [7.658, 7.868, 9.858], [9.714, 2.711, 11.941], [5.884, 2.443, 5.426], [0.506, 1.939, 11.361], [0.564, 1.267, 5.341], [7.019, 2.45, 11.774], [8.22, 1.629, 8.226], [9.181, 6.049, 8.915], [4.309, 6.652, 11.668], [4.979, 0.571, 7.192], [3.121, 4.092, 7.609], [7.219, 7.782, 12.674], [0.585, 9.347, 9.751], [1.141, 8.49, 12.267], [8.508, 2.124, 5.187], [9.134, 9.18, 11.552], [9.2, 8.319, 5.804], [1.608, 8.412, 8.913], [8.0, 7.351, 5.198], [5.681, 0.928, 9.829], [5.835, 0.018, 8.445], [8.245, 7.86, 11.395], [1.862, 1.843, 8.704], [3.276, 1.653, 5.558], [4.43, 7.929, 8.921], [8.473, 1.898, 9.768], [3.012, 4.875, 9.055], [0.549, 4.837, 10.484], [1.979, 5.574, 10.095], [8.345, 4.393, 10.624], [1.403, 6.923, 9.481], [7.012, 6.582, 7.475], [9.528, 5.456, 10.351], [3.934, 6.487, 6.096], [3.132, 8.833, 9.28], [9.583, 1.3, 7.423], [5.411, 6.386, 5.402], [4.66, 1.943, 6.376], [0.157, 7.94, 5.154], [6.974, 6.236, 5.873], [0.376, 0.441, 11.907], [3.129, 1.772, 9.71], [8.373, 2.859, 11.046], [1.915, 0.639, 7.612], [9.534, 1.0, 5.82], [1.792, 3.168, 7.741], [2.84, 7.321, 5.237], [8.152, 7.243, 8.435], [7.395, 0.229, 8.038], [2.162, 9.77, 5.351], [4.149, 7.168, 7.538], [7.429, 4.682, 5.555], [3.195, 5.057, 6.321], [1.643, 8.293, 5.734], [3.099, 0.174, 11.88], [4.817, 6.934, 10.137], [9.048, 9.944, 5.553], [7.467, 2.858, 7.468], [9.262, 6.574, 11.521], [5.239, 5.649, 12.546], [5.869, 1.374, 11.387], [4.41, 3.12, 7.465], [1.981, 0.748, 5.967], [3.155, 1.647, 11.341], [0.604, 1.903, 9.735], [5.621, 8.966, 8.661], [1.914, 2.562, 11.922], [7.337, 3.072, 5.86], [9.196, 7.953, 7.407], [1.437, 8.235, 7.331], [0.226, 9.436, 11.352], [4.194, 9.834, 14.654], [2.245, 8.092, 14.89], [2.221, 0.425, 23.418], [0.469, 6.824, 23.842], [3.934, 2.849, 20.141], [2.225, 9.672, 21.833], [4.342, 0.031, 19.784], [5.722, 9.679, 21.83], [9.22, 0.426, 23.416], [5.722, 7.152, 22.031], [7.876, 6.969, 17.633], [5.721, 0.429, 23.414], [8.15, 1.98, 17.238], [8.065, 9.082, 17.625], [5.721, 1.902, 22.024], [6.708, 6.299, 14.145], [7.472, 8.266, 22.314], [7.472, 4.383, 23.787], [5.721, 5.678, 23.419], [0.473, 3.011, 22.316], [3.973, 4.383, 23.79], [2.836, 5.143, 14.185], [3.929, 8.42, 16.243], [6.986, 0.286, 17.116], [5.527, 1.745, 17.709], [3.946, 8.084, 20.135], [6.98, 10.361, 15.164], [9.692, 0.569, 19.139], [0.472, 4.381, 23.787], [9.222, 7.147, 22.021], [0.316, 3.062, 20.249], [7.475, 6.826, 23.841], [9.639, 7.471, 18.533], [7.472, 3.016, 22.313], [2.222, 7.144, 22.028], [7.519, 8.278, 20.256], [3.97, 8.264, 22.318], [9.181, 9.258, 19.597], [7.472, 9.634, 23.789], [0.47, 9.631, 23.784], [2.463, 8.787, 17.688], [2.222, 1.894, 22.026], [7.384, 2.738, 20.087], [2.002, 0.892, 18.866], [3.969, 6.824, 23.846], [5.73, 8.943, 19.43], [9.223, 1.897, 22.026], [2.742, 4.367, 18.195], [0.276, 3.104, 17.813], [1.984, 2.792, 19.189], [3.971, 3.015, 22.315], [2.756, 5.041, 16.309], [0.602, 8.739, 20.166], [5.571, 1.658, 19.709], [2.221, 5.675, 23.419], [5.721, 4.43, 21.832], [3.971, 1.574, 23.842], [3.973, 9.633, 23.791], [2.446, 9.641, 19.595], [7.47, 1.576, 23.839], [9.219, 9.675, 21.831], [4.018, 3.52, 15.666], [9.13, 2.379, 18.966], [9.222, 4.424, 21.83], [0.471, 1.573, 23.845], [5.306, 9.367, 17.424], [5.956, 9.421, 13.843], [6.232, 4.426, 14.559], [9.221, 5.677, 23.413], [0.868, 5.866, 16.195], [0.472, 8.261, 22.313], [2.224, 4.423, 21.834], [7.995, 6.5, 15.671], [0.545, 8.241, 16.585], [4.457, 5.757, 19.665], [3.927, 6.488, 16.771], [6.071, 0.072, 12.26], [5.914, 3.786, 16.859], [10.259, 5.615, 19.788], [5.569, 7.632, 14.934], [6.104, 6.967, 18.54], [2.815, 9.232, 13.189], [8.657, 5.06, 18.155], [4.409, 4.034, 13.735], [9.659, 4.178, 16.244], [1.073, 6.379, 13.697], [4.557, 2.327, 11.889], [6.92, 0.139, 19.296], [4.202, 8.045, 12.463]]}, "structure_after_r2SCAN": {"cell_angstrom": [10.5, 10.5, 29.0], "elements": "O O O O Si O O Si O Si O Si O O O O O Si Si O O Si Si Si O Si O O O Si O O O Si Si O O O Si O Si O O Si O Si O O Si O O O O O Si O O O O O O Si O Si Si O O O Si O O Si O O Hf O O O O O Hf O Hf Hf O O O Hf Hf O Hf Hf O O Hf Hf O O O O O O O O O Hf O O Hf Hf O O O O O O O Hf O O O Hf Hf Hf O Hf Hf O O O Hf O O O Hf O O O Hf O Hf O Hf O O Pb Pb O O Pb Pb O O Sc O Sc Pb Pb O O O", "tags": "11101010110011101010101001111111010100000111000000000001100111001111000111221212221211212222211111112212122121221211212111211122221221122111212211111111111111111", "positions_angstrom": [[2.827, 5.861, 11.37], [7.687, 7.903, 9.824], [9.755, 2.632, 11.953], [5.884, 2.443, 5.426], [0.54, 1.856, 11.367], [0.564, 1.267, 5.341], [7.064, 2.3, 11.807], [8.22, 1.629, 8.226], [9.091, 5.953, 8.88], [4.379, 6.466, 11.55], [4.979, 0.571, 7.192], [3.121, 4.092, 7.609], [7.234, 7.544, 12.528], [0.553, 9.302, 9.733], [1.106, 8.364, 12.203], [8.508, 2.124, 5.187], [9.114, 9.169, 11.571], [9.2, 8.319, 5.804], [1.584, 8.357, 8.922], [8.0, 7.351, 5.198], [5.702, 0.924, 9.806], [5.835, 0.018, 8.445], [8.299, 7.818, 11.342], [1.862, 1.843, 8.704], [3.276, 1.653, 5.558], [4.441, 7.887, 8.932], [8.491, 1.948, 9.749], [3.022, 4.869, 9.034], [0.54, 4.745, 10.406], [1.944, 5.537, 10.043], [8.357, 4.377, 10.781], [1.308, 6.85, 9.41], [7.012, 6.582, 7.475], [9.529, 5.404, 10.314], [3.934, 6.487, 6.096], [3.108, 8.711, 9.348], [9.583, 1.3, 7.423], [5.411, 6.386, 5.402], [4.66, 1.943, 6.376], [0.157, 7.94, 5.154], [6.974, 6.236, 5.873], [0.397, 0.364, 11.906], [3.143, 1.721, 9.688], [8.395, 2.81, 11.093], [1.915, 0.639, 7.612], [9.534, 1.0, 5.82], [1.792, 3.168, 7.741], [2.84, 7.321, 5.237], [8.152, 7.243, 8.435], [7.395, 0.229, 8.038], [2.162, 9.77, 5.351], [4.149, 7.168, 7.538], [7.429, 4.682, 5.555], [3.195, 5.057, 6.321], [1.643, 8.293, 5.734], [3.109, -0.008, 11.812], [4.894, 6.803, 10.034], [9.048, 9.944, 5.553], [7.467, 2.858, 7.468], [9.381, 6.596, 11.404], [5.274, 5.38, 12.335], [5.93, 1.214, 11.386], [4.41, 3.12, 7.465], [1.981, 0.748, 5.967], [3.172, 1.472, 11.308], [0.615, 1.863, 9.738], [5.588, 8.974, 8.676], [1.97, 2.423, 11.913], [7.337, 3.072, 5.86], [9.196, 7.953, 7.407], [1.437, 8.235, 7.331], [0.216, 9.366, 11.348], [4.229, 9.427, 14.539], [2.365, 7.573, 14.599], [2.335, -0.362, 23.043], [0.583, 6.037, 23.468], [4.05, 2.115, 19.762], [2.339, 8.885, 21.459], [4.445, -0.688, 19.477], [5.836, 8.892, 21.456], [9.334, -0.36, 23.041], [5.836, 6.365, 21.656], [7.99, 6.266, 17.348], [5.835, -0.358, 23.04], [8.27, 1.34, 16.886], [8.184, 8.364, 17.299], [5.835, 1.115, 21.65], [6.825, 5.894, 13.902], [7.586, 7.479, 21.939], [7.586, 3.597, 23.413], [5.835, 4.892, 23.044], [0.587, 2.225, 21.941], [4.087, 3.596, 23.416], [2.896, 4.647, 13.94], [4.005, 7.834, 15.981], [7.14, -0.397, 16.84], [5.657, 1.033, 17.374], [4.04, 7.342, 19.77], [7.129, 9.805, 14.887], [9.771, -0.153, 18.712], [0.586, 3.595, 23.413], [9.336, 6.36, 21.647], [0.433, 2.292, 19.873], [7.589, 6.039, 23.466], [9.786, 6.76, 18.193], [7.586, 2.229, 21.939], [2.336, 6.358, 21.653], [7.644, 7.499, 19.875], [4.084, 7.477, 21.943], [9.291, 8.551, 19.268], [7.586, 8.847, 23.414], [0.584, 8.844, 23.41], [2.526, 8.116, 17.392], [2.336, 1.108, 21.652], [7.513, 2.001, 19.719], [2.112, 0.188, 18.513], [4.083, 6.038, 23.471], [5.83, 8.206, 19.115], [9.337, 1.111, 21.652], [2.836, 3.739, 17.916], [0.421, 2.418, 17.428], [2.105, 2.084, 18.827], [4.085, 2.228, 21.941], [2.84, 4.446, 16.045], [0.71, 8.03, 19.807], [5.685, 0.92, 19.374], [2.335, 4.888, 23.045], [5.835, 3.643, 21.458], [4.085, 0.788, 23.467], [4.087, 8.846, 23.416], [2.552, 8.947, 19.276], [7.584, 0.789, 23.465], [9.333, 8.888, 21.456], [4.142, 2.966, 15.38], [9.26, 1.683, 18.62], [9.336, 3.638, 21.455], [0.585, 0.786, 23.471], [5.434, 8.7, 17.144], [5.942, 9.014, 13.615], [6.335, 4.043, 14.304], [9.335, 4.891, 23.039], [0.957, 5.278, 15.913], [0.586, 7.474, 21.938], [2.338, 3.637, 21.46], [8.154, 5.968, 15.371], [0.569, 7.649, 16.335], [4.573, 4.987, 19.349], [4.001, 5.887, 16.471], [6.112, -0.137, 12.164], [6.064, 3.099, 16.573], [10.439, 4.898, 19.413], [5.646, 7.172, 14.698], [6.195, 6.237, 18.184], [2.828, 8.96, 13.093], [8.787, 4.344, 17.821], [4.527, 3.648, 13.517], [9.765, 3.498, 15.901], [1.167, 5.926, 13.524], [4.591, 2.117, 11.872], [7.037, -0.602, 19.006], [4.321, 7.872, 12.329]]}, "run_times": ["melt and quench of 2 cells with the learned potential PET-MAD, 64 runs (161 atoms): 2,574 to 8,389 s each on 4 vCPUs (AMD EPYC, Intel Xeon).", "r²SCAN relaxation, 128 runs (161 atoms): 114 to 1,259 s each on 16 vCPUs (AMD EPYC, Intel Xeon).", "HSE06 single point, 4 runs (161 atoms): 429 to 962 s each on 16 vCPUs (AMD EPYC, Intel Xeon)."]}